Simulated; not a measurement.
{"series": "infrared bands: dissociative adsorption, as the reaction changes (crystal: Si; face: (001)-2×1; cover of the other sites: H; at neighbouring atoms of two dimers in one row (bare Ge and bare Ge))", "what_changes": "the reaction", "about": "These values are gathered from the members' own records, and the series may have further members that aren't given here. A pair of members is compared in the methods that have both. The methods disagree on it if two put it in opposite orders, each by more than any stated margin, and it's otherwise too close to tell if one is within that margin. Signs are counted likewise. A percentage is null where the mean size is within the margin. Agreement between methods doesn't show that they're right.", "quantities": [{"quantity": "the harmonic wavenumber of the mean M–H stretch of MH₃, after the step, in cm⁻¹", "methods_and_checks": ["Plane-wave PAW DFT on slabs in VASP 6.6.1, with each method's force constants at its own minimum, for the atoms around the named group alone. In the quantity's name, M stands for an added group's central atom, A for one of the face's own atoms other than C, N, O or a chalcogen, and Hal for a halogen. A mean is over r²SCAN+rVV10's modes of that motion, by our code's assignment, whatever their phase or intensity, so neither it nor a highest mode need be where a member's band peaks. The other methods' modes are matched to those. Anharmonicity, which these values lack, lowers a stretch of H by about 4%, or more if it's hydrogen-bonded. Against 31 measured bands of groups on semiconductors, r²SCAN+rVV10's wavenumbers (with anharmonicity for stretches of H, and otherwise harmonic) are a median 0.6% off, or 12 cm⁻¹, with 12 too high. 30 are within 6%, and the worst is 7% off. Of 23 differences of 20 cm⁻¹ or more between like bands, 23 have the right sign, and their median error is 30%. That passed our marks, which were a median of 2.5%, nine in ten within 6%, four signs in five, and differences to 50%."], "members": [{"member": "Ge₂H₆(g) → GeH₃* + GeH₃*", "note": "Here it's the mean Ge–H stretch of GeH₃ on Ge.", "r²SCAN+rVV10": 2136.0, "rev-vdW-DF2": 2055.0, "PBEsol": 2074.0}, {"member": "SiH₃CH₃(g) → SiH₃* + CH₃*", "note": "Here it's the mean Si–H stretch of SiH₃ on Ge.", "r²SCAN+rVV10": 2208.0, "rev-vdW-DF2": 2139.0, "PBEsol": 2140.0}, {"member": "SiH₃Cl(g) → SiH₃* + Cl*", "note": "Here it's the mean Si–H stretch of SiH₃ on Ge.", "r²SCAN+rVV10": 2222.0, "rev-vdW-DF2": 2152.0, "PBEsol": 2153.0}, {"member": "Si₂H₆(g) → SiH₃* + SiH₃*", "note": "Here it's the mean Si–H stretch of SiH₃ on Ge.", "r²SCAN+rVV10": 2210.0, "rev-vdW-DF2": 2141.0, "PBEsol": 2141.0}], "agreement": {"margin": 10.0, "all methods": {"on_each_member's_sign": {"agree": 4, "disagree": 0}, "on_each_pair's_order": {"agree": 5, "disagree": 0, "too_close_to_tell": 1}}, "rev-vdW-DF2 against r²SCAN+rVV10": {"on_each_member's_sign": {"agree": 4, "disagree": 0}, "on_each_pair's_order": {"agree": 5, "disagree": 0, "too_close_to_tell": 1}, "mean_difference": -72.2, "mean_absolute_difference_as_percent_of_the_mean_size": 3.3, "mean_absolute_difference_in_changes_between_members_as_percent_of_their_mean_size": 14.2}, "PBEsol against r²SCAN+rVV10": {"on_each_member's_sign": {"agree": 4, "disagree": 0}, "on_each_pair's_order": {"agree": 5, "disagree": 0, "too_close_to_tell": 1}, "mean_difference": -67.0, "mean_absolute_difference_as_percent_of_the_mean_size": 3.1, "mean_absolute_difference_in_changes_between_members_as_percent_of_their_mean_size": 8.5}}}, {"quantity": "the harmonic wavenumber of the mean umbrella of MH₃, after the step, in cm⁻¹", "methods_and_checks": ["Plane-wave PAW DFT on slabs in VASP 6.6.1, with each method's force constants at its own minimum, for the atoms around the named group alone. In the quantity's name, M stands for an added group's central atom, A for one of the face's own atoms other than C, N, O or a chalcogen, and Hal for a halogen. A mean is over r²SCAN+rVV10's modes of that motion, by our code's assignment, whatever their phase or intensity, so neither it nor a highest mode need be where a member's band peaks. The other methods' modes are matched to those. Anharmonicity, which these values lack, lowers a stretch of H by about 4%, or more if it's hydrogen-bonded. Against 31 measured bands of groups on semiconductors, r²SCAN+rVV10's wavenumbers (with anharmonicity for stretches of H, and otherwise harmonic) are a median 0.6% off, or 12 cm⁻¹, with 12 too high. 30 are within 6%, and the worst is 7% off. Of 23 differences of 20 cm⁻¹ or more between like bands, 23 have the right sign, and their median error is 30%. That passed our marks, which were a median of 2.5%, nine in ten within 6%, four signs in five, and differences to 50%."], "members": [{"member": "Ge₂H₆(g) → GeH₃* + GeH₃*", "note": "Here it's the mean umbrella of GeH₃ on Ge.", "r²SCAN+rVV10": 768.0, "rev-vdW-DF2": 742.0, "PBEsol": 731.0}, {"member": "SiH₃CH₃(g) → SiH₃* + CH₃*", "note": "Here it's the mean umbrella of SiH₃ on Ge.", "r²SCAN+rVV10": 858.0, "rev-vdW-DF2": 827.0, "PBEsol": 803.0}, {"member": "SiH₃Cl(g) → SiH₃* + Cl*", "note": "Here it's the mean umbrella of SiH₃ on Ge.", "r²SCAN+rVV10": 853.0, "rev-vdW-DF2": 822.0, "PBEsol": 798.0}, {"member": "Si₂H₆(g) → SiH₃* + SiH₃*", "note": "Here it's the mean umbrella of SiH₃ on Ge.", "r²SCAN+rVV10": 855.0, "rev-vdW-DF2": 825.0, "PBEsol": 801.0}], "agreement": {"margin": 10.0, "all methods": {"on_each_member's_sign": {"agree": 4, "disagree": 0}, "on_each_pair's_order": {"agree": 3, "disagree": 0, "too_close_to_tell": 3}}, "rev-vdW-DF2 against r²SCAN+rVV10": {"on_each_member's_sign": {"agree": 4, "disagree": 0}, "on_each_pair's_order": {"agree": 3, "disagree": 0, "too_close_to_tell": 3}, "mean_difference": -29.5, "mean_absolute_difference_as_percent_of_the_mean_size": 3.5, "mean_absolute_difference_in_changes_between_members_as_percent_of_their_mean_size": 5.9}, "PBEsol against r²SCAN+rVV10": {"on_each_member's_sign": {"agree": 4, "disagree": 0}, "on_each_pair's_order": {"agree": 3, "disagree": 0, "too_close_to_tell": 3}, "mean_difference": -50.2, "mean_absolute_difference_as_percent_of_the_mean_size": 6.0, "mean_absolute_difference_in_changes_between_members_as_percent_of_their_mean_size": 20.2}}}, {"quantity": "the harmonic wavenumber of the highest heavy-atom stretch of Hal on A, after the step, in cm⁻¹", "methods_and_checks": ["Plane-wave PAW DFT on slabs in VASP 6.6.1, with each method's force constants at its own minimum, for the atoms around the named group alone. In the quantity's name, M stands for an added group's central atom, A for one of the face's own atoms other than C, N, O or a chalcogen, and Hal for a halogen. A mean is over r²SCAN+rVV10's modes of that motion, by our code's assignment, whatever their phase or intensity, so neither it nor a highest mode need be where a member's band peaks. The other methods' modes are matched to those. Anharmonicity, which these values lack, lowers a stretch of H by about 4%, or more if it's hydrogen-bonded. Against 31 measured bands of groups on semiconductors, r²SCAN+rVV10's wavenumbers (with anharmonicity for stretches of H, and otherwise harmonic) are a median 0.6% off, or 12 cm⁻¹, with 12 too high. 30 are within 6%, and the worst is 7% off. Of 23 differences of 20 cm⁻¹ or more between like bands, 23 have the right sign, and their median error is 30%. That passed our marks, which were a median of 2.5%, nine in ten within 6%, four signs in five, and differences to 50%."], "members": [{"member": "SiH₂Cl₂(g) → SiH₂Cl* + Cl*", "note": "Here it's the highest heavy-atom stretch of Cl on Ge.", "r²SCAN+rVV10": 381.0, "rev-vdW-DF2": 364.0, "PBEsol": 375.0}, {"member": "SiH₃Cl(g) → SiH₃* + Cl*", "note": "Here it's the highest heavy-atom stretch of Cl on Ge.", "r²SCAN+rVV10": 373.0, "rev-vdW-DF2": 355.0, "PBEsol": 366.0}], "agreement": {"margin": 10.0, "all methods": {"on_each_member's_sign": {"agree": 2, "disagree": 0}, "on_each_pair's_order": {"agree": 0, "disagree": 0, "too_close_to_tell": 1}}, "rev-vdW-DF2 against r²SCAN+rVV10": {"on_each_member's_sign": {"agree": 2, "disagree": 0}, "on_each_pair's_order": {"agree": 0, "disagree": 0, "too_close_to_tell": 1}, "mean_difference": -17.5, "mean_absolute_difference_as_percent_of_the_mean_size": 4.6, "mean_absolute_difference_in_changes_between_members_as_percent_of_their_mean_size": null}, "PBEsol against r²SCAN+rVV10": {"on_each_member's_sign": {"agree": 2, "disagree": 0}, "on_each_pair's_order": {"agree": 0, "disagree": 0, "too_close_to_tell": 1}, "mean_difference": -6.5, "mean_absolute_difference_as_percent_of_the_mean_size": 1.7, "mean_absolute_difference_in_changes_between_members_as_percent_of_their_mean_size": null}}}, {"quantity": "the harmonic wavenumber of the highest heavy-atom stretch of MH₃, after the step, in cm⁻¹", "methods_and_checks": ["Plane-wave PAW DFT on slabs in VASP 6.6.1, with each method's force constants at its own minimum, for the atoms around the named group alone. In the quantity's name, M stands for an added group's central atom, A for one of the face's own atoms other than C, N, O or a chalcogen, and Hal for a halogen. A mean is over r²SCAN+rVV10's modes of that motion, by our code's assignment, whatever their phase or intensity, so neither it nor a highest mode need be where a member's band peaks. The other methods' modes are matched to those. Anharmonicity, which these values lack, lowers a stretch of H by about 4%, or more if it's hydrogen-bonded. Against 31 measured bands of groups on semiconductors, r²SCAN+rVV10's wavenumbers (with anharmonicity for stretches of H, and otherwise harmonic) are a median 0.6% off, or 12 cm⁻¹, with 12 too high. 30 are within 6%, and the worst is 7% off. Of 23 differences of 20 cm⁻¹ or more between like bands, 23 have the right sign, and their median error is 30%. That passed our marks, which were a median of 2.5%, nine in ten within 6%, four signs in five, and differences to 50%."], "members": [{"member": "SiH₃CH₃(g) → SiH₃* + CH₃*", "note": "Here it's the highest heavy-atom stretch of SiH₃ on Ge.", "r²SCAN+rVV10": 350.0, "rev-vdW-DF2": 336.0, "PBEsol": 341.0}, {"member": "SiH₃Cl(g) → SiH₃* + Cl*", "note": "Here it's the highest heavy-atom stretch of SiH₃ on Ge.", "r²SCAN+rVV10": 351.0, "rev-vdW-DF2": 336.0, "PBEsol": 342.0}, {"member": "Si₂H₆(g) → SiH₃* + SiH₃*", "note": "Here it's the highest heavy-atom stretch of SiH₃ on Ge.", "r²SCAN+rVV10": 349.0, "rev-vdW-DF2": 336.0, "PBEsol": 342.0}], "agreement": {"margin": 10.0, "all methods": {"on_each_member's_sign": {"agree": 3, "disagree": 0}, "on_each_pair's_order": {"agree": 0, "disagree": 0, "too_close_to_tell": 3}}, "rev-vdW-DF2 against r²SCAN+rVV10": {"on_each_member's_sign": {"agree": 3, "disagree": 0}, "on_each_pair's_order": {"agree": 0, "disagree": 0, "too_close_to_tell": 3}, "mean_difference": -14.0, "mean_absolute_difference_as_percent_of_the_mean_size": 4.0, "mean_absolute_difference_in_changes_between_members_as_percent_of_their_mean_size": null}, "PBEsol against r²SCAN+rVV10": {"on_each_member's_sign": {"agree": 3, "disagree": 0}, "on_each_pair's_order": {"agree": 0, "disagree": 0, "too_close_to_tell": 3}, "mean_difference": -8.33, "mean_absolute_difference_as_percent_of_the_mean_size": 2.4, "mean_absolute_difference_in_changes_between_members_as_percent_of_their_mean_size": null}}}]}